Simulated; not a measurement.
{"formula": "LiAgPa2S6", "space_group": "R3", "property": "spin–orbit splittings at the band edges", "method": {"name": "r²SCAN with spin–orbit coupling", "program": "dft", "known_error": "In our tests on 11 semiconductors with no atom heavier than tellurium, r²SCAN's split-off energies were typically 5% under the measured ones (in Carrier and Wei, arXiv:cond-mat/0403409), while its gaps are usually too narrow, and its spin splittings have had only one test against measurement (Sakano et al., arXiv:1205.3005)."}, "notes": ["The bands, and so the gap, were made self-consistent with spin–orbit coupling, with no atom moved.", "Coordinates of k are in the reciprocal axes of the conventional cell.", "The remaining notes are on the crystal's structure and ground state.", "Few compounds of Pa have been made, so a missing competing phase is likelier than usual.", "r²SCAN puts Cu's and Ag's filled d levels too high, so such a compound's gap is typically 0.6 to 1.1 eV too narrow, and can close.", "With spin–orbit coupling a gap in r²SCAN is usually too narrow, so it needn't be nearer the real one than the gap without."], "values": {"r²SCAN_gap_without_the_coupling_eV": 1.35, "r²SCAN_gap_with_the_coupling_eV": 1.16, "valence_top_at": "near k = (0.38, −0.16, 0.13)", "conduction_bottom_at": "near k = (0.03, 0.03, 0)", "valence_spin_splitting_meV": 22, "conduction_spin_splitting_meV": 18, "conduction_spin_splitting_coefficient_α_eV_Å": 0.18}, "structure": {"cell": {"a": 6.601, "c": 18.526}, "sites": [["Li", "3a", 0, 0, 0], ["Ag", "3a", 0, 0, 0.4957], ["Pa", "3a", 0, 0, 0.1883], ["Pa", "3a", 0, 0, 0.6851], ["S", "9b", 0.013, 0.3396, 0.268], ["S", "9b", 0.0307, 0.6844, 0.7652]], "relaxed_in": "r²SCAN", "starting_structure": "a calculated one from the Alexandria database"}, "ground_state": {"method": "r²SCAN", "program": "dft", "energy_above_hull_meV_per_atom": 36, "magnetic_order": "none"}, "notes_on_the_results": {"notes": ["Without the coupling, neither edge is a threefold level that lies clear of the other bands, so no split-off energy is given.", "Spins at the valence edge: the band's two branches lie 22 meV apart. The edge is a valley away from the k-points at which time reversal makes them meet, so it has no linear coefficient. Of such points the band comes nearest to the edge at Γ, 116 meV lower, near which its branches part by 2αk, with α of 0.57 eV Å along [0 0 1] and next to nothing across it.", "Spins at the conduction edge: the band's two branches lie 18 meV apart. The edge lies 0.053 Å⁻¹ from Γ, where time reversal makes them meet, and 4.8 meV lower than the band there. Near Γ they part by 2αk, with a linear coefficient α of 0.18 eV Å in every direction. The spins mix Rashba's pattern with a radial one. Their component along any one axis makes up at most 61% of their squared length, with each direction of k weighted by its splitting squared. But the spin–orbit field that splits the branches keeps less to one axis than the spins do, since they follow it more fully along some axes than along others. The field's share, which is the largest α² over the sum of α² along α's three principal axes, is 37%, and counts as the overall share. Rashba's pattern makes up 31% of the spins' squared length, with the same weights."]}, "run_times": {"this_property": ["r²SCAN+SOC single point with band energies (10 atoms, 50 k-points, with a search for the band edges over many further k-points): 43 s on 16 vCPUs (Intel Xeon)."]}}